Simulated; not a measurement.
{"formula": "FeV5O12", "space_group": "P1", "property": "effective masses", "method": {"name": "r²SCAN+U without spin–orbit coupling or phonons, as the bare bands' conductivity masses, averaged over each edge's carriers at 300 K", "program": "The DFT code and BoltzTraP2 26.3.1"}, "notes": ["A carrier's mass is the harmonic mean over directions.", "The distance to the next band is the least at one k-point, among the states within 0.1 eV of the edge.", "A density-of-states mass is that of one band with both spins which would hold as many carriers.", "The moments are held in their order, which a real crystal may have lost at 300 K. Another order, even of nearly the same energy, can halve or double a heavy mass.", "These masses can depend strongly on the U, and with the same U two codes differed by a quarter in one of our tests. Real carriers in such a crystal may hop as small polarons, which are left out.", "Coordinates of k are in the reciprocal axes of the conventional cell.", "The remaining notes are on the crystal's structure and ground state.", "Another structure of this formula, one from our own calculations in space group P-1, lies 11 meV per atom below the crystal.", "In our tests on oxides, the gap in r²SCAN with a U missed measured ones by 0.5 eV on average, and was about as often too wide as too narrow.", "r²SCAN+U can choose the wrong magnetic order, or give one to a crystal that really has none.", "With a U, an order of the d orbitals can distort a crystal far more than it really does."], "caution": "Some of these results are doubtful; see the notes after them.", "values": {"electron_mass_mₑ": 5.3, "electron_masses_by_direction_mₑ": {"at 9° from a": 3.0, "at 13° from the normal to the ab plane": 5.7, "at 9° from the normal to the ac plane": 18}, "electron_density_of_states_mass_mₑ": 4.8, "effective_density_of_conduction_states_at_300_K_per_cm3": 2.6e+20, "conduction_bottom_at": "near k = (0.41, 0.31, 0.25)", "distance_to_the_next_conduction_band_of_its_spin_eV": 0.08, "distance_to_the_conduction_bottom_of_the_other_spin_eV": 0.32, "hole_mass_mₑ": 2.5, "hole_masses_by_direction_mₑ": {"at 6° from [011]": 1.5, "at 4° from [01−1]": 2.0, "at 6° from the normal to the bc plane": 13}, "hole_density_of_states_mass_mₑ": 1.7, "effective_density_of_valence_states_at_300_K_per_cm3": 5.6e+19, "valence_top_at": "Γ", "distance_to_the_next_valence_band_of_its_spin_eV": 0.21, "distance_to_the_valence_top_of_the_other_spin_eV": 0.86}, "structure": {"cell": {"a": 5.784, "b": 6.705, "c": 6.725, "alpha": 84.08, "beta": 74.85, "gamma": 75.09}, "sites": [["Fe", "1a", 0, 0, 0], ["V", "1a", 0.0129, 0.8793, 0.5245], ["V", "1a", 0.4919, 0.2974, 0.2982], ["V", "1a", 0.5047, 0.1709, 0.824], ["V", "1a", 0.5185, 0.6965, 0.7017], ["V", "1a", 0.9994, 0.4741, 0.1145], ["O", "1a", 0.0293, 0.9997, 0.2978], ["O", "1a", 0.1256, 0.2726, 0.9517], ["O", "1a", 0.1941, 0.4426, 0.2835], ["O", "1a", 0.3119, 0.7396, 0.5402], ["O", "1a", 0.4106, 0.8892, 0.8712], ["O", "1a", 0.4791, 0.1891, 0.5338], ["O", "1a", 0.5309, 0.4637, 0.8172], ["O", "1a", 0.6022, 0.1245, 0.1065], ["O", "1a", 0.7018, 0.4597, 0.2521], ["O", "1a", 0.8153, 0.7106, 0.5539], ["O", "1a", 0.8833, 0.0473, 0.7189], ["O", "1a", 0.9893, 0.7023, 0.9924]], "relaxed_in": "r²SCAN+U (U = 2.5 eV on Fe and 1 eV on V)", "starting_structure": "a calculated one from the Alexandria database"}, "ground_state": {"method": "r²SCAN+U", "program": "dft", "energy_above_hull_meV_per_atom": 48, "magnetic_order": "ferromagnetic"}, "notes_on_the_results": {"notes": ["The gap of these bands, 0.27 eV, is well under HSE06's, 0.79, but HSE06 can overstate the gaps of such compounds, so either may be the nearer.", "The real crystal may be a metal, without these band edges.", "The remaining notes are on the crystal's structure and ground state.", "The crystal's relaxation began in space group C2 with 18 atoms in the primitive cell, and didn't keep that symmetry."], "on_the_method": {"known_error": "We have no test on magnets or on bands as narrow as its electrons', whose masses depend strongly on the functional and the U, and whose real carriers often hop as small polarons."}}, "run_times": {"this_property": ["r²SCAN+U single point with band energies, 6 runs (18 atoms, 224 k-points, spin-polarised): from 54 s (bands at 1 k-point) to 1.9 min (bands at 304 k-points) on 16 vCPUs (AMD EPYC), summing to 8.8 min.", "BoltzTraP2, band interpolation and Boltzmann transport (18 atoms, 9 bands, 564 irreducible k-points): 15 s on 4 vCPUs (AMD EPYC).", "Together these used 2.4 vCPU-hours."]}}